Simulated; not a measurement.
{"formula": "NiP4", "space_group": "C2/m", "property": "plasma frequency and Fermi velocity", "method": {"name": "r²SCAN", "program": "The DFT code and BoltzTraP2 26.3.1", "known_error": "In our tests on 28 metals, its plasma frequencies missed the measured ones by 13% in the median and were mostly too high, most of all in the magnets Fe and FeSn, at 1.7 and 2.6 times the measured."}, "notes": ["BoltzTraP2 interpolated the bands from 694 irreducible k-points. The sums over the Fermi surface are at 300 K, without spin–orbit coupling. The plasma frequency is Drude's, unscreened. All electrons are taken to have one mean free path λ, which isn't calculated. Correlations that make electrons heavier are left out."], "structure": {"cell": {"a": 9.691, "b": 3.616, "c": 4.724, "beta": 110.44}, "sites": [["Ni", "2a", 0, 0, 0], ["P", "4i", 0.2279, 0, 0.3435], ["P", "4i", 0.4373, 0, 0.2553]], "relaxed_in": "r²SCAN", "starting_structure": "a calculated one from the Alexandria database"}, "values": {"plasma_frequency_eV": 5.16, "rms_fermi_velocity_1e5_m_per_s": 5.53, "resistivity_times_mean_free_path_1e-16_ohm_m2": 10.9, "lowest_plasma_frequency_eV": 4.08, "highest_plasma_frequency_eV": 5.66, "resistivity_times_mean_free_path_along_best_axis_1e-16_ohm_m2": 9.32, "resistivity_times_mean_free_path_along_worst_axis_1e-16_ohm_m2": 16.2}, "ground_state": {"method": "r²SCAN", "program": "dft", "energy_above_hull_meV_per_atom": 88, "magnetic_order": "none"}, "notes_on_the_results": {"notes": ["The plasma frequency is 5.66 eV along b, 5.60 at 23° from [10−1] and 4.08 at 17° from [101], with a root mean square of 5.16. On their own k-mesh, these sums have 0.52 states per eV and atom at the Fermi level.", "The resistivity times λ is 9.32 × 10⁻¹⁶ Ω m² at 20° from [10−1], 9.39 along b and 16.2 at 20° from [101], with a harmonic mean of 10.9.", "The remaining notes are on the crystal's structure and ground state.", "Another structure of this formula, one from Alexandria in space group P2_1/c, lies 45 meV per atom below the crystal."]}, "run_times": {"this_property": ["r²SCAN single point with band energies, 2 runs (5 atoms, 675 k-points): 8 s (bands at 320 k-points) and 16 s (bands at 282 k-points) on 4 vCPUs.", "r²SCAN single point with band energies (5 atoms, 675 k-points, bands at 694 k-points): 5 s on 16 vCPUs (AMD EPYC).", "BoltzTraP2, band interpolation and Boltzmann transport, 2 runs (5 atoms, 3 bands): 5 s (282 irreducible k-points) and 6 s (694 irreducible k-points) on 4 vCPUs (AMD EPYC).", "Together these used 3.7 vCPU-minutes."]}}